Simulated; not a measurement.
{"formula": "Ru2O5", "space_group": "C2/c", "property": "orbital make-up of the electronic states", "method": {"name": "r²SCAN, with Löwdin's projections of the states", "program": "our DFT code", "known_error": "In our tests on 61 crystals, our DFT code and VASP agreed within 0.05 eV on a centre and 1 point on a share nine times in ten, but another choice of orbitals often changes a share by 10 to 60% of itself, and typically moves a centre by 0.1 eV, or by 0.3 for an early metal's d and 0.7 for a metal's p."}, "notes": ["Our DFT code projects the states on free atoms' orbitals, made orthogonal by Löwdin's method, and our own script averages over energy, so counts and shares are approximate.", "A shell's centre is the mean energy of the middle 80% of its filled states, over all its element's atoms, and its marks are the means around their 10% and 90% points. Its count includes its share of the bonds, so a formally empty shell has one too.", "What a shell has below the lowest energy that is counted, as in the 2s bands of N, O and F, is left out, so its count can be short.", "Energies are from the Fermi level, and states are counted down to −12 eV. A shell may have gaps between its marks, so its centre is a mean and needn't be a level. Weight in a distant band can pull a mark far out, and the centre too.", "Densities of states are of both spins, and are converged to about 5%, except beside narrow peaks and in dips. Those at the Fermi level are averaged over about 0.1 eV, so beside a steep edge they take in its tail.", "The rest of the states lies in shells that aren't named, such as most elements' outer s, or in no orbital, as between the atoms. Most metals' empty p shells aren't projected on, so their neighbours' counts and shares take in part of that weight.", "The remaining notes are on the crystal's structure and ground state.", "Without a U, r²SCAN can turn an insulating oxide or halide with moments into a metal.", "r²SCAN can give a metal moments that are too large, or that the real one lacks, and can choose the wrong order."], "caution": "The crystal's structure or ground state is in some doubt; see the notes after the results.", "structure": {"cell": {"a": 12.233, "b": 4.71, "c": 5.26, "beta": 102.38}, "sites": [["Ru", "8f", 0.1407, 0.2443, 0.2817], ["O", "4e", 0, 0.413, 0.25], ["O", "8f", 0.1019, 0.0674, 0.9633], ["O", "8f", 0.201, 0.4179, 0.6335]], "relaxed_in": "r²SCAN", "starting_structure": "a calculated one from the Alexandria database"}, "values": {"filled_shells": {"Ru 4d": {"electrons_per_atom": 5.6, "centre_eV": -4.49, "lower_mark_eV": -7.7, "upper_mark_eV": -0.7}, "O 2p": {"electrons_per_atom": 4.7, "centre_eV": -4.2, "lower_mark_eV": -7.3, "upper_mark_eV": -1.3}}, "states_at_the_fermi_level_per_eV_per_atom": 0.053, "mean_states_per_eV_per_atom_in_ranges_from_the_fermi_level": {"−1.5 to 0 eV": 0.48, "−0.3 to 0 eV": 0.32, "0 to 0.3 eV": 0.076, "0 to 1.5 eV": 0.57}, "shares_at_the_fermi_level_percent": {"O 2p": 51, "Ru 4d": 46, "the rest": 3}, "states_at_the_fermi_level_per_eV_per_atom_of_its_element": {"Ru 4d": 0.087, "O 2p": 0.038}}, "ground_state": {"method": "r²SCAN", "program": "our DFT code", "energy_above_hull_meV_per_atom": 0, "magnetic_order": "antiferromagnetic"}, "notes_on_the_results": {"notes": ["Within 1.5 eV of the Fermi level the density of states, per eV and atom and averaged over about 0.1 eV, is highest (0.88) at +0.95 eV. It stays above half of that from +0.43 to +1.48 eV. Within 1.5 eV of the Fermi level it is lowest (0.043) at +0.05 eV.", "The remaining notes are on the crystal's structure and ground state.", "The ground state leaves out spin–orbit coupling, which is strong on Ru, and can change or remove the moments, and with them the order and any gap."]}, "run_times": {"this_property": ["Our DFT code, r²SCAN single point with density of states (14 atoms, 448 k-points, 2,925-point k-mesh for the density of states, spin-polarised): 2.7 min on 16 vCPUs (AMD EPYC)."]}}